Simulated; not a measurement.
{"formula": "InVO(PO4)", "space_group": "P-1", "property": "magnetic ground state among collinear orders", "method": {"name": "r²SCAN+U (U = 1 eV on V)", "program": "dft", "known_error": "On oxides and halides with a U in our tests, it told rightly whether a magnet has a net moment or is an antiferromagnet in 158 of 184, missed measured ordered moments by 0.3 μB on average, and gave an order to 10 of 11 that really have none. Its competing phases and elements may have used one too. Put on one zero, their energies agreed within 0.13 meV per atom in nine of ten, but about one magnetic run in fifty ended in another state."}, "notes": ["The moments are spins alone, and a site's is that within a sphere whose radius is about 0.4 of its atom's shortest bond.", "In our tests on oxides, the gap in r²SCAN with a U missed measured ones by 0.5 eV on average, and was about as often too wide as too narrow."], "caution": "Some of these results are doubtful; see the notes after them.", "values": {"magnetic_order": "antiferromagnetic", "kind_of_order_is_decided_in_this_method": true, "net_moment_μB_per_formula_unit": 0.0, "site_moments_μB": {"V": [1.52, -1.52]}, "list_of_orders": [{"order": "the ground state's order (spins opposed in none of the V–V pairs at 3.03 Å, none at 4.75 Å, none at 4.80 Å and all at 4.87 Å)", "energy_meV_per_magnetic_atom": -2.0}, {"order": "spins opposed in none of the V–V pairs at 3.03 Å, all at 4.75 Å, all at 4.80 Å and all at 4.87 Å", "energy_meV_per_magnetic_atom": -1.5}, {"order": "spins opposed in all of the V–V pairs at 3.03 Å, all at 4.75 Å, all at 4.80 Å and all at 4.87 Å", "energy_meV_per_magnetic_atom": -1.1}, {"order": "spins opposed in none of the V–V pairs at 3.03 Å, all at 4.75 Å, all at 4.80 Å and none at 4.87 Å", "energy_meV_per_magnetic_atom": -0.9}, {"order": "parallel spins", "energy_meV_per_magnetic_atom": 0}]}, "structure": {"cell": {"a": 5.11, "b": 6.28, "c": 6.674, "alpha": 109.38, "beta": 108.75, "gamma": 95.45}, "sites": [["In", "2i", 0.0748, 0.2922, 0.0134], ["V", "2i", 0.3414, 0.8673, 0.7445], ["P", "2i", 0.3312, 0.3117, 0.5988], ["O", "2i", 0.0801, 0.2909, 0.3849], ["O", "2i", 0.2318, 0.1649, 0.7173], ["O", "2i", 0.2697, 0.9903, 0.0394], ["O", "2i", 0.4222, 0.7696, 0.4629], ["O", "2i", 0.4384, 0.5653, 0.7745]], "relaxed_in": "r²SCAN+U (U = 1 eV on V)", "starting_structure": "a guess, made by putting other elements into another crystal's structure, and relaxing or resizing it with learned potentials"}, "ground_state": {"method": "r²SCAN+U", "program": "dft", "energy_above_hull_meV_per_atom": 0}, "notes_on_the_results": {"notes": ["By their coarse meshes of k-points, the list's energies can be several meV off.", "Spins are parallel out to 4.80 Å, and opposed in all of the V–V pairs at 4.87 Å and in none at 5.11 Å. The spins form (010) layers 1.5 to 4.2 Å apart, two up and two down.", "This is the lowest state found from 17 collinear starts. The list's distances and energies, per V, are from rougher runs with fewer k-points, on the structure relaxed from parallel spins. With the full k-points, and relaxed only where that promised a gain, this state lies 2.0 meV per V below parallel spins. Relaxing this order promised next to no gain, so its structure is the one to which the parallel start relaxed. The list leaves out further states, from −0.9 up.", "The electrons with a U may settle in several states, and this is the lowest that a search found in this cell."]}}